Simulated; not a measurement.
{"formula": "BaLa2MgCo", "space_group": "P4/mmm", "property": "optical response and colour of a metal", "method": {"name": "r²SCAN", "program": "dft", "known_error": "In our tests on 21 metals, its reflectance near 633 nm missed the measured one by 4 percentage points in the median, but by 19 to 28 in copper, TiN and AuAl₂, and in an earlier test by 38 in VN."}, "notes": ["The spectrum is that of independent particles, without local fields or spin–orbit coupling. The free electrons' damping isn't calculated, but taken as 0.1 eV. The transitions between bands are smeared by 0.1 eV, and their lifetimes, which would smooth peaks and dips, are left out.", "A reflectance is a flat surface's at normal incidence, and the colour is that of its mirror reflection in daylight. They and ε are means over polarisations. The film is free-standing and has that mean ε, and the sunlight is AM1.5G. The sphere is far smaller than the wavelength, and a value for a range is a mean over photon energy. The dip is the lowest clear local minimum from 390 to 750 nm, and its place is only rough.", "r²SCAN misplaces the f levels of La, so the transitions from or to them are unreliable.", "The lowest plasmon is taken as the first energy at which ε₁ rises through zero with an ε₂ under 2, or under 5 if that zero is sharp. The strongest peak of energy loss can lie far higher. Over 8 eV ε₁ often grazes zero, so the plasmon can be many eV wide, and another zero could have counted. Its energy hasn't been tested against measurement.", "The remaining notes are on the crystal's structure and ground state.", "r²SCAN puts the magnetic metals Cr, Fe and Co too low in energy beside many of their compounds, so one that has been made can seem unstable, most of all where that element is among its competing phases."], "structure": {"cell": {"a": 5.403, "c": 5.489}, "sites": [["Ba", "1a", 0, 0, 0], ["La", "2e", 0, 0.5, 0.5], ["Mg", "1c", 0.5, 0.5, 0], ["Co", "1d", 0.5, 0.5, 0.5]], "relaxed_in": "r²SCAN", "starting_structure": "a calculated one from the Alexandria database"}, "values": {"unscreened_plasma_energy_of_free_electrons_eV": 3.01, "polarisation_of_plasmon_and_onset": "none, as they are those of the mean ε", "lowest_plasmon_eV": 9.81, "interband_onset_eV": null, "reflectance_percent": {"450 nm": 57, "550 nm": 53, "633 nm": 57, "650 nm": 59}, "permittivity_at_633_nm": {"ε1": -5.1, "ε2": 15}, "dip_in_reflectance": {"wavelength_nm": 560, "reflectance_percent": 53}, "interband_ε2": {"0.5 eV": 47, "0.75 eV": 41, "1 eV": 31, "1.25 eV": 35, "1.5 eV": 28, "2 eV": 15, "3 eV": 8.6, "5 eV": 4.3}, "plasmonic_quality_−ε1/ε2_at_633_nm": 0.33, "colour_CIELAB": {"L*": 79, "a*": 1, "b*": -2, "C*": 2}, "sunlight_absorbed_by_an_opaque_piece_percent": 40, "daylight_through_a_10_nm_film_percent": 28, "width_of_hyperbolic_range_eV": 0.0, "absorption_of_a_small_sphere_in_water_um2_per_um3": {"400 to 700 nm": 21, "700 to 1350 nm": 5.1}, "mean_interband_ε2_from_800_to_2500_nm": 36}, "ground_state": {"method": "r²SCAN", "program": "dft", "energy_above_hull_meV_per_atom": 122, "magnetic_order": "none"}, "notes_on_the_results": {"notes": ["The mean ε₁ first rises through zero at 0.92 eV, but with an ε₂ of 33 that is too damped to count as a plasmon. The lowest zero that is sharp, or has little loss, is the plasmon at 9.81 eV.", "The mean ε₂ of the transitions between bands is already over 1 at 0.3 eV, the lowest energy that is looked at, so no onset is given. A clear window, in which it stays under 1 just above the plasmon, is looked for only where the plasmon lies under 5 eV.", "At 633 nm, depending on the polarisation, it reflects 59% across c and 53% along c, a contrast of 6 points.", "The absorption of a small sphere of it in water has no strong, clear peak between 0.5 and 5 eV, but rises to 101 μm² per μm³ by 5 eV. The sphere's plasmon needs ε₁ near −3.5 and a small ε₂.", "From 0.89 eV to 1.31 eV, ε₁ is negative for one polarisation and positive for another, and that is the widest of several such stretches. But to count as hyperbolic it has to be larger in size than ε₂ in both, and no such range is 0.05 eV wide. Within that stretch it comes nearest at 1.15 eV, where ε is 8.8 + 37i across c and −7.2 + 31i along c."]}, "run_times": {"this_property": ["r²SCAN single point with independent-particle optics (5 atoms, 360 k-points, 180-point k-mesh for the optics, 109 bands, k·p interpolation between the k-points): 50 s on 4 vCPUs (AMD EPYC)."]}}